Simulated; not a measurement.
{"formula": "Cs2KNaTe2", "space_group": "Ibam", "property": "refractive index and optical absorption", "method": {"name": "r²SCAN+rVV10 by independent particles, moved to HSE06's gap, without excitons, local fields, phonons or spin–orbit coupling", "program": "dft", "known_error": "In our tests on 54 crystals with direct gaps over 1.2 eV, it missed the refractive index measured below the gap by 3% on average, while Abbe numbers were about a quarter too high, and absorption near the edge was often only half the measured."}, "notes": ["If p, d or f levels of Te form a band edge, spin–orbit coupling mixes them, which can shrink the spread between polarisations.", "The onsets share the error of HSE06's gap. In our tests on 150 semiconductors to which it gave 1 to 4 eV, HSE06 missed the measured gap by 0.3 eV on average, and was up to about 1 eV too narrow in ionic ones.", "The remaining notes are on the crystal's structure and ground state.", "The gap in r²SCAN+rVV10 is typically 20 to 30% too narrow, by our tests.", "With spin–orbit coupling a gap in r²SCAN+rVV10 is usually too narrow, so it needn't be nearer the real one than the gap without."], "caution": "Some of these results are doubtful; see the notes after them.", "structure": {"cell": {"a": 7.736, "b": 17.406, "c": 7.64}, "sites": [["Cs", "8j", 0.2515, 0.3259, 0], ["K", "4a", 0, 0, 0.25], ["Na", "4b", 0.5, 0, 0.25], ["Te", "8j", 0.2267, 0.607, 0]], "relaxed_in": "r²SCAN+rVV10", "starting_structure": "a calculated one from the Alexandria database"}, "values": {"refractive_index_at_long_wavelengths": 2.02, "electronic_permittivity": 4.07, "refractive_index_at_589_nm": 2.15, "refractive_index_at_589_nm_by_polarisation": {"along a": 2.14, "along b": 2.17, "along c": 2.14}, "birefringence_at_long_wavelengths": 0.028, "birefringence_at_589_nm": 0.035, "abbe_number": 9.6, "onset_of_direct_absorption_at_1_per_μm_eV": 3.02, "onset_above_band_gap_eV": 0.13, "onset_of_direct_absorption_at_10_per_μm_eV": 3.55, "direct_absorption_at_589_nm_per_μm": 0, "efficiency_of_an_ideal_solar_cell_0.5_μm_thick_by_direct_absorption_percent": 4.1}, "ground_state": {"method": "r²SCAN+rVV10", "program": "dft", "energy_above_hull_meV_per_atom": 21, "magnetic_order": "none"}, "notes_on_the_results": {"notes": ["Every transition is moved up by 0.33 eV, which makes the least direct gap 2.98 eV, as in HSE06. The band gap in HSE06 is 2.88 eV, and without phonons nothing is absorbed between the two.", "The transition across r²SCAN+rVV10's least direct gap, at Γ, is allowed: its Kane energy 2|p|²/m is 4.30 eV, as a mean over polarisations (6.6 along a, 0.00 along b and 6.3 along c). That is summed over the 3 transitions within about 0.03 eV of the lowest.", "Some polarisation reaches 1 per μm at 2.99 eV, and at 3.15 eV all of them do, a spread of 0.15 eV. By axis, it is first reached at 3.01 eV along a, 3.15 eV along b and 2.99 eV along c.", "Up to 10 eV, the mean ε₂, smoothed by 0.1 eV, has a peak of 7.3 at 5.2 eV.", "Sunlight (AM1.5G) offers 2.5 mA/cm² above the band gap of 2.88 eV, of which a film 500 nm thick on a mirror, with no reflection at its front, absorbs 1.7 by direct transitions. With only the radiative loss of a perfect absorber with that gap, a film's efficiency would be 4.1%.", "Spin–orbit coupling, which is left out, narrows the least direct gap by 0.24 eV, and may move the onsets by as much. The Abbe number would be lower, with the edge so near to blue light."]}, "run_times": {"this_property": ["HSE06 single point with band energies (12 atoms, 3×3×3 k-mesh, bands at 6 k-points): 37 s on 16 vCPUs (Intel Xeon).", "r²SCAN+rVV10 single point with independent-particle optics (12 atoms, 32 k-points, 153 bands, k·p interpolation between the k-points): 3.0 min on 4 vCPUs (Intel Xeon).", "r²SCAN+rVV10 single point with independent-particle optics (12 atoms, 32 k-points, 1 k-point for the optics, 33 empty bands): 96 s on 4 vCPUs (Intel Xeon).", "Together these used 28 vCPU-minutes."]}}